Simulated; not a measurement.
{"formula": "Co2FeGa", "space_group": "Fm-3m", "property": "relaxed structure and ground state", "method": {"name": "B3LYP", "program": "dft", "in_general": "The crystal is relaxed with density functional theory in a plane-wave PAW code, using B3LYP, a hybrid functional that was fitted to molecules, with a fifth of exact exchange, with spin. DFT starts from a learned potential's guess (PET-MAD or PET-OMat) where that lies near the starting structure, and from the starting structure too where the guess goes far. A few collinear magnetic orders are tried wherever a moment survives, and the relaxation keeps the starting symmetry unless such an order lowers it. All this is at 0 K, for perfectly ordered crystals, without zero-point energy, spin–orbit coupling, a Hubbard U or long-range dispersion forces. Here r²SCAN relaxes each crystal first and searches its magnetic orders. B3LYP then relaxes it again on a coarser k-mesh, and its energy is corrected to the usual mesh by the change that r²SCAN shows between the two. In HSE06, where we tested it, that leaves an error of about 2 meV per atom in an insulator, and up to 20 in a metal. Where both functionals give a crystal no moments and a gap of over 0.15 eV, and r²SCAN shows that the coarser mesh displaces its structure, that is corrected in the same way.", "caveats": ["In a magnetic alloy or element, B3LYP has several states of the d orbitals, and one of lower symmetry may lie below this one. In our tests in HSE06 one did in four of eight such metals, by 0.04 to 0.21 eV per atom. Opposed spins can themselves lower the symmetry and reach such a state, so the difference between the two orders may be off by as much.", "The hcp Co that was compared keeps the crystal's symmetry. In our tests in HSE06, a state of its d orbitals with lower symmetry lay up to 0.11 eV per atom below that, though still above fcc Co."]}, "notes": ["In a magnetic alloy or element, B3LYP has several states of the d orbitals, and one of lower symmetry may lie below this one. In our tests in HSE06 one did in four of eight such metals, by 0.04 to 0.21 eV per atom. Opposed spins can themselves lower the symmetry and reach such a state, so the difference between the two orders may be off by as much.", "B3LYP began from r²SCAN's result, and ran on a coarser k-mesh. Its energy is corrected to the usual mesh by the change that r²SCAN shows between the two, which in a metal leaves it uncertain by 5 to 20 meV per atom.", "The hcp Co that was compared keeps the crystal's symmetry. In our tests in HSE06, a state of its d orbitals with lower symmetry lay up to 0.11 eV per atom below that, though still above fcc Co."], "values": {"volume_Å3_per_atom": 11.92, "density_g_per_cm3": 8.48, "formation_energy_eV_per_atom": -0.185, "band_gap_eV": 0.0, "magnetic_order": "ferromagnetic", "net_spin_moment_μB_per_formula_unit": 5.0, "largest_atomic_spin_moment_μB": 3.08}, "structure": {"cell": {"a": 5.757}, "sites": [["Co", "8c", 0.25, 0.25, 0.25], ["Fe", "4a", 0, 0, 0], ["Ga", "4b", 0.5, 0.5, 0.5]], "relaxed_in": "B3LYP", "starting_structure": "a measured one from the Crystallography Open Database", "before_relaxation": {"space_group": "Fm-3m", "cell": {"a": 5.737}, "sites": [["Co", "8c", 0.25, 0.25, 0.25], ["Fe", "4a", 0, 0, 0], ["Ga", "4b", 0.5, 0.5, 0.5]]}}, "measured": ["Measured at an unlisted temperature: a = 5.737 Å (Buschow et al., Journal of Magnetism and Magnetic Materials 38, 1, 1983; COD 1524168). The relaxed volume is 1.1% larger."], "notes_on_the_results": {"notes": ["Relaxed Co₂FeGa: space group Fm-3m, 4 atoms in the primitive cell, 11.92 Å³ per atom, 8.48 g/cm³", "Neighbours: Co has 4 Fe at 2.49 Å, 4 Ga at 2.49 Å and 6 Co at 2.88 Å. Fe has 8 Co at 2.49 Å and 6 Ga at 2.88 Å. Ga has 8 Co at 2.49 Å and 6 Fe at 2.88 Å.", "Formation energy: −0.185 eV per atom, from ferromagnetic fcc Co (space group Fm-3m; B3LYP puts this form 191 meV per atom lower than hcp Co), ferromagnetic bcc Fe (space group Im-3m) and α-Ga (space group Cmce).", "Magnetism: ferromagnetic, with a net moment of 5.00 μB per formula unit (μ₀M = 1.222 T). The moments within atomic spheres, whose radii are about 0.4 of each atom's shortest bond and so grow with it, are Co 1.29, Fe 3.08, Ga −0.12 μB. r²SCAN searched the magnetic orders from nine collinear starts, and its best with opposed spins was then relaxed in B3LYP too. In B3LYP that lies 63 meV per Co or Fe atom above parallel spins, give or take 27 on these k-meshes. In r²SCAN itself, the best order with opposed spins lies 150 meV per Co or Fe atom above parallel spins.", "r²SCAN had relaxed the crystal to 11.40 Å³ per atom.", "Band gap (B3LYP): none, so it is a metal."]}, "run_times": {"this_calculation": ["r²SCAN single point, 15 runs: from 3 s (4 atoms, 9×9×9 k-mesh, light settings) to 39 s (16 atoms, 216 k-points, spin-polarised, light settings) on 4 vCPUs, summing to 3.5 min.", "r²SCAN relaxation, 5 runs (spin-polarised): from 8 s (4 atoms, 9×9×9 k-mesh, 4 steps) to 18 s (8 atoms, 392 k-points, 6 steps) on 4 vCPUs, summing to 70 s.", "r²SCAN relaxation (16 atoms, 210 k-points, spin-polarised, 7 steps): 5 s on one H100 GPU.", "r²SCAN single point, 3 runs (spin-polarised, light settings): from 15 s (4 atoms, 9×9×9 k-mesh) to 1.9 min (8 atoms, 432 k-points) on 4 vCPUs, summing to 2.8 min.", "B3LYP single point, 6 runs (spin-polarised): from 68 s (4 atoms, 8×8×8 k-mesh) to 6.3 min (8 atoms, 256 k-points) on 16 vCPUs (Intel Xeon), summing to 17 min.", "B3LYP relaxation, 2 runs (spin-polarised): 3.8 min (4 atoms, 8×8×8 k-mesh, 5 steps) and 19 min (8 atoms, 256 k-points, 7 steps) on 16 vCPUs (AMD EPYC).", "Together these used 11 vCPU-hours and 5 s of an H100."]}}